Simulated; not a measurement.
{"formula": "KBi", "space_group": "P2_1/c", "property": "effective masses", "method": {"name": "r²SCAN+rVV10 without spin–orbit coupling or phonons, as the bare bands' conductivity masses, averaged over each edge's carriers at 300 K", "program": "The DFT code and BoltzTraP2 26.3.1", "known_error": "Without spin–orbit coupling, masses in compounds of Tl, Pb, Bi, Po or At can be far off, and in our tests on two lead chalcogenides were about four times the measured ones or more."}, "notes": ["A carrier's mass is the harmonic mean over directions.", "The distance to the next band is the least at one k-point, among the states within 0.1 eV of the edge.", "Spin–orbit coupling on its heavy atoms can change the masses markedly.", "Coordinates of k are in the reciprocal axes of the conventional cell.", "The remaining notes are on the crystal's structure and ground state.", "The ground state's band edges weren't searched for again with spin–orbit coupling, so its gap with that may be too wide. The ground state's two gaps alone don't show whether spin–orbit coupling has inverted the bands.", "Without spin–orbit coupling, the gap in r²SCAN+rVV10 of a compound of Pb, Bi or Po can be far wider than the real one, as it is in PbTe and Bi₂Te₃.", "With spin–orbit coupling a gap in r²SCAN+rVV10 is usually too narrow, unless the bands are inverted, so it needn't be nearer the real one than the gap without."], "caution": "Some of these results are doubtful; see the notes after them.", "structure": {"cell": {"a": 14.228, "b": 7.226, "c": 13.425, "beta": 113.77}, "sites": [["K", "4e", 0.1035, 0.2002, 0.4634], ["K", "4e", 0.1538, 0.5737, 0.6902], ["K", "4e", 0.3483, 0.6267, 0.0529], ["K", "4e", 0.3832, 0.133, 0.8566], ["Bi", "4e", 0.0808, 0.7044, 0.3894], ["Bi", "4e", 0.1102, 0.0669, 0.7286], ["Bi", "4e", 0.3862, 0.1154, 0.1277], ["Bi", "4e", 0.4244, 0.6463, 0.8175]], "relaxed_in": "r²SCAN+rVV10", "starting_structure": "a calculated one from the Materials Project"}, "values": {"electron_mass_mₑ": 0.67, "electron_masses_by_direction_mₑ": {"along b": 0.6, "normal to the bc plane": 0.61, "along c": 0.85}, "electron_density_of_states_mass_mₑ": 0.93, "effective_density_of_conduction_states_at_300_K_per_cm3": 2.3e+19, "conduction_bottom_at": "near k = (0.41, 0, 0.12)", "distance_to_the_next_conduction_band_eV": 0.01, "hole_mass_mₑ": 2.3, "hole_masses_by_direction_mₑ": {"along b": 1.1, "along c": 2.8, "normal to the bc plane": 24}, "hole_density_of_states_mass_mₑ": 3.8, "effective_density_of_valence_states_at_300_K_per_cm3": 1.8e+20, "valence_top_at": "near k = (0.57, 0, −0.43)", "distance_to_the_next_valence_band_eV": 0.0}, "ground_state": {"method": "r²SCAN+rVV10", "program": "dft", "energy_above_hull_meV_per_atom": 0, "magnetic_order": "none"}, "notes_on_the_results": {"notes": ["Spin–orbit coupling may invert these bands, which would make these masses false."]}, "run_times": {"this_property": ["r²SCAN+rVV10 single point with band energies, 7 runs (32 atoms, 24 k-points): from 17 s (bands at 18 k-points) to 3.9 min (bands at 320 k-points) on 16 vCPUs, summing to 11 min.", "BoltzTraP2, band interpolation and Boltzmann transport (32 atoms, 12 bands, 410 irreducible k-points): 12 s on 4 vCPUs (AMD EPYC).", "Together these used 3.1 vCPU-hours."]}}